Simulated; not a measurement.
{"formula": "SrWON2", "space_group": "Pmc2_1", "property": "band gap", "method": {"name": "HSE06, without phonons or spin–orbit coupling, but for the values that name the coupling", "program": "dft", "known_error": "In our tests on 150 semiconductors to which it gave 1 to 4 eV, HSE06 missed the measured gap by 0.3 eV on average, and was up to about 1 eV too narrow in ionic ones."}, "notes": ["HSE06's band edges were sought on its k-mesh, at points where the ground state's bands lie at or near their edges, and where its own levels pointed to a narrower gap. So a place that symmetry doesn't fix is usually taken from those bands, and is only rough.", "The change that spin–orbit coupling makes to the gap is from HSE06 made self-consistent with it.", "Coordinates of k are in the reciprocal axes of the conventional cell."], "structure": {"cell": {"a": 3.885, "b": 5.75, "c": 5.807}, "sites": [["Sr", "2b", 0.5, 0.2706, 0], ["W", "2a", 0, 0.2269, 0.5101], ["O", "2a", 0, 0.4936, 0.1875], ["N", "2a", 0, 0.0124, 0.7348], ["N", "2b", 0.5, 0.2545, 0.4553]], "relaxed_in": "r²SCAN", "starting_structure": "a calculated one from the Open Quantum Materials Database"}, "values": {"band_gap_eV": 1.18, "gap_type": "indirect", "valence_top_at": "zone-boundary point k = (0.5, 0, 0)", "conduction_bottom_at": "Γ", "least_direct_gap_eV": 1.98, "least_direct_gap_at": "near k = (0.5, 0.19, 0)", "band_gap_with_spin_orbit_eV": 1.16, "least_direct_gap_with_spin_orbit_eV": 1.84}, "ground_state": {"method": "r²SCAN", "program": "dft", "energy_above_hull_meV_per_atom": 30, "band_gap_eV": 0.65, "band_gap_with_spin_orbit_eV": 0.63, "magnetic_order": "none"}, "notes_on_the_results": {"notes": ["The remaining notes are on the crystal's structure and ground state.", "The crystal's relaxation began in space group Pmc2_1 with 20 atoms in the primitive cell, and ended within 0.03 Å of a smaller cell in that group.", "The crystal lies 30 meV per atom above another structure of this formula, one from OQMD in space group P1."]}, "run_times": {"this_property": ["HSE06 single point with band energies, 2 runs (10 atoms): 13 s (45 k-points, bands at 2 k-points) and 30 s (128 k-points, bands at 3 k-points) on 16 vCPUs (Intel Xeon).", "HSE06+SOC single point with band energies (10 atoms, 45 k-points, bands at 2 k-points): 71 s on 16 vCPUs (Intel Xeon).", "Together these used 30 vCPU-minutes."]}}